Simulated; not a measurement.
{"fragment": "Ru(CO)4", "formula": "RuC4O4", "covered_by": "H*, 14 in the cell, or 13.0 a nm²", "face": "RuAl(100)", "about": "Part of a network of reactions for the thermal atomic layer deposition of RuAl on itself. The slab was cut from the crystal at rev-vdW-DF2's lattice (a = 2.993 Å), and is 8.8 Å thick, with its lowest 57% of atoms held and Al outermost. In rev-vdW-DF2 it had the lowest surface energy of 8 endings of 5 low-index faces that aren't polar, each in its smallest cell, at chemical potentials midway between those of the film's equilibria with its two neighbouring solids. In rev-vdW-DF2's tests of this slab with Cl, CO and an adatom, a finer k-mesh than the energies' moved an energy of adsorption by up to 0.02 eV (0.9%), a wider cell (where the site was the same) by 0.02 eV (0.9%), and more held layers by 0.02 eV (1.2%), where the percentages are of those energies' mean size.", "method": "Plane-wave PAW DFT in our DFT code. rev-vdW-DF2 made the structures and vibrations, from starts that learned potentials proposed, and r²SCAN+rVV10, optB88-vdW and RPBE are single points on those structures. optB88-vdW is close kin to rev-vdW-DF2, so their agreement shows little. RPBE has no dispersion, so it binds large fragments too weakly, to the slab and to each other. A star marks what is adsorbed. Energies are electronic, with no zero-point energy unless they say so. PET-MAD ran with D3 dispersion. The slab is Al48Ru36, with its lowest 48 atoms held, in a cell of 1.07 nm² by 25 Å, with a dipole correction. Its k-mesh is 2×2 shifted for structures and 3×3 for energies, which are extrapolated from a Gaussian smearing of 0.2 eV. Each energy had a search for lower electronic states. rev-vdW-DF2's also tested for a magnet, and the other methods have spin only where it found one. In a bond or a structure the slab's atoms are marked (s) and the layer's (l), and z is from the slab's highest atom under the layer alone. Atoms count as bonded within 1.22 times the sum of their covalent radii plus 0.1 Å, and hollows of different stacking aren't told apart. Wavenumbers are with the slab held still, so by the reduced mass the stretch of a bond to one of its atoms is too low, by up to about half where that atom is much the lighter. The layer is held still too, so the stretch of a heavy atom's bond to one of its light atoms can be several times too low. The layer's copies are spectators, and whatever the equation names is added to them. Every structure has that same count, which stay whole on the slab but are arranged anew, and its energy is taken against the layer alone, as its own search arranged it, which needn't be the lowest way. What is added can squeeze the spectators into the rest of a small cell, which can cost more than on a wide face at this coverage. Only a metal atom that is added, bare or in a complex, may bond to spectators, and not if one of its ligands is their like. Any other bond to one counts as another species, and so as another step. Whether such a layer would form, or last at a process's temperature, isn't tested here.", "the_layer_alone_in_rev-vdW-DF2": {"copies_by_their_bonds": {"H to 1 Ru": 8, "H to 1 Al": 6}}, "known_errors": ["Against 9 binding energies of H, O and small molecules on Ru, Rh and Ir, derived from measurements, the mean absolute error was 0.33 eV (29% of the mean size) in rev-vdW-DF2, 0.49 (43%) in r²SCAN+rVV10, 0.33 (29%) in optB88-vdW and 0.29 (25%) in RPBE. In rev-vdW-DF2, all of them were too strong. RPBE's error is mostly that of NH₃ and two alkanes, which it binds too weakly or not at all. In rev-vdW-DF2, 7 differences between them of over 0.2 eV (0.61 on average) were 25% off, and 100% had the right sign. So rev-vdW-DF2 missed our pass mark (0.2 eV and 25%, with differences under 50% off and 85% right in sign). Trends between faces are barely tested. No measured case had a halogen, a precursor or a large ligand, or was on Mo or a compound.", "In all 26 whole reactions that were checked against tabulated enthalpies (of metal halides, carbonyls and RuO₄), all four methods put the way from the gaseous precursor to the film too far uphill, by a mean 1.6 to 1.9 eV a molecule (47% to 57% of the mean size). Their spread doesn't show this error, and how it's shared among the steps is unknown.", "That check is of clean faces. Among spectators only two values were checked, water's binding among O on Ru and CO's barrier to burning among O on Rh (with 0.44 of a layer, against the measured 0.5), and the mean absolute error was 0.18 eV (20% of the mean size) in rev-vdW-DF2, 0.33 (37%) in r²SCAN+rVV10, 0.18 (21%) in optB88-vdW and 0.27 (30%) in RPBE. These are too few for a pass.", "A lower arrangement may exist. A fragment that is no step's reactant has seldom had such a start.", "Of 161 random states and tops on covered faces, a search twice as long from another seed found one lower by over 0.1 eV for 29 (18%), by 1.12 eV at most, and only a higher one for 25. It found one for 1 of the 2 that had none.", "In 14 random cases with no spin in the narrower cells, VASP's r²SCAN+rVV10 gave the saddles' heights over their two ends within 0.008 eV of this program's on average (1.0% of their mean size), and 0.04 eV at worst."], "search": "The learned potential PET-MAD relaxed 56 starts, and then 32 changes to the lowest. The starts brought the free molecule down onto the layer or into a hole in it, or took its poses from the clean face, so a lower form may lie behind a barrier. Some were set aside, as it broke up (10 starts); a spectator rose out of contact with the slab (1 start). Another learned potential relaxed the lowest again. DFT relaxed 4 of the proposed structures.", "reaction": "Ru(CO)4(g) → Ru(CO)4*", "its_energy_eV": {"covered": {"rev-vdW-DF2": -2.97, "r²SCAN+rVV10": -3.24, "optB88-vdW": -2.9, "RPBE": -1.38, "range": "1.86 eV, 71% of their mean size (0.34 eV without RPBE)", "signs": "agree"}, "clean": {"rev-vdW-DF2": -3.08, "r²SCAN+rVV10": -3.14, "optB88-vdW": -3.11, "RPBE": -1.97}}, "rise_from_the_clean_face_eV": {"rev-vdW-DF2": 0.11, "r²SCAN+rVV10": -0.1, "optB88-vdW": 0.21, "RPBE": 0.59, "range": "0.69 eV, 273% of their mean size (0.31 eV without RPBE)", "signs": "differ"}, "entrance": "PET-MAD pressed the molecule through the layer onto the slab and lifted it off in several ways, and DFT relaxed only the highest point of the lowest one or two, with the height of its centre held and springs that keep its bonds from stretching far, which can raise it. A point whose layer then moved by over 0.8 Å is passed over, so the easiest way in may be lower. It lay 2.0 Å from the slab, and at -0.86 eV against the free molecule in rev-vdW-DF2. So no clear barrier over the gas was seen, but the potential may hide one further in.", "in_rev-vdW-DF2": {"bonded": "Ru to 4 Al and 1 Ru; C to 3 Al and 1 Ru; O to 1 Al", "bonded_on_the_clean_face": "Ru to 4 Al; C to 1 Al (×2)", "bonds_to_the_slab_Å": {"Ru1–Al(s)": [2.56, 2.58, 2.92, 2.98], "Ru1–Ru(s)": [3.12], "C4–Ru(s)": [2.07], "C4–Al(s)": [2.1, 2.34, 2.36], "O5–Al(s)": [1.9]}, "own_bonds_Å": {"Ru1–C2": 1.94, "C2–O3": 1.15, "Ru1–C4": 2.34, "C4–O5": 1.33, "Ru1–C6": 1.93, "C6–O7": 1.15, "Ru1–C8": 1.94, "C8–O9": 1.16}, "bader_charge_e": -2.24, "bader_charges_e": {"Ru1": -0.19, "C2": 0.95, "O3": -1.07, "C4": -0.27, "O5": -1.24, "C6": 0.93, "O7": -1.07, "C8": 0.8, "O9": -1.08}, "work_function_eV": {"the_layer_alone": 5.17, "with_it": 5.47}, "to_the_nearest_spectators_Å": ["O5–H(l) 2.63", "O5–H(l) 2.71", "C8–H(l) 2.72"], "structure_Å": "Ru1 0.00 0.00 1.51; C2 -0.48 -1.48 2.66; O3 -0.69 -2.30 3.44; C4 1.68 -1.35 0.60; O5 2.22 -2.28 1.37; C6 1.43 0.67 2.63; O7 2.23 0.98 3.39; C8 -1.33 1.16 2.31; O9 -2.06 1.78 2.96; Ru(s) -0.36 0.29 -1.58; Al(s) -0.67 2.30 -0.25; Al(s) -2.35 -0.12 -0.23; Al(s) -0.17 -1.81 -0.30; Al(s) 1.73 0.87 -0.20; Ru(s) 2.03 -1.34 -1.44; Al(s) 2.52 -3.42 -0.13; H(l) 0.44 -3.82 0.18; H(l) 4.57 -3.05 0.25; H(l) -2.90 1.93 0.23"}, "doubts": ["Some of these results are doubtful; see the notes after them."], "notes_on_the_results": {"doubts": ["On PET-MAD 10 of 56 starts of Ru(CO)4* broke up, so it may split where it reaches the slab, as most of those starts put it in a ready hole in the layer. Its state is only the lowest that stayed whole.", "On PET-MAD 12 of 112 starts of Ru(CO)4* on the clean face broke up, so it may split as it lands. Its state is only the lowest that stayed whole."]}, "run_times": ["a search for a fragment's layers with the learned potential PET-MAD (109 atoms): 948 s on 16 vCPUs (AMD EPYC).", "anneals by molecular dynamics, and relaxations with a learned potential, and not DFT (98 atoms): 107 s on one shared H100.", "relaxations with a learned potential, and not DFT, 2 runs (98 to 107 atoms): 1 to 2 s each on one shared H100.", "rev-vdW-DF2 relaxation of a slab in our DFT code, 9 runs (98 to 107 atoms): 33 to 400 s each on 16 vCPUs (AMD EPYC, Intel Xeon).", "rev-vdW-DF2 single point on a slab in our DFT code, with a search for lower electronic states, 7 runs (98 to 107 atoms): 25 to 290 s each on 16 vCPUs (AMD EPYC, Intel Xeon).", "a search for a fragment's poses with the learned potential PET-MAD (93 atoms): 1,359 s on 16 vCPUs (AMD EPYC).", "a search for a fragment's poses among spectators with the learned potential PET-MAD (107 atoms): 803 s on 16 vCPUs (Intel Xeon).", "r²SCAN+rVV10 single point on a slab in our DFT code, with a search for lower electronic states, 4 runs (98 to 107 atoms): 123 to 349 s each on 16 vCPUs (AMD EPYC, Intel Xeon).", "optB88-vdW single point on a slab in our DFT code, with a search for lower electronic states, 4 runs (98 to 107 atoms): 49 to 187 s each on 16 vCPUs (AMD EPYC, Intel Xeon).", "RPBE single point on a slab in our DFT code, with a search for lower electronic states, 4 runs (98 to 107 atoms): 35 to 72 s each on 16 vCPUs (AMD EPYC, Intel Xeon).", "rev-vdW-DF2 force constants of an adsorbate by finite differences in our DFT code, 2 runs (107 atoms): 305 to 584 s each on 16 vCPUs (AMD EPYC, Intel Xeon).", "rev-vdW-DF2 relaxation with a molecule's height held in our DFT code, with the learned potential PET-MAD choosing the steps, 2 runs (107 atoms): 271 to 303 s each on 16 vCPUs (AMD EPYC, Intel Xeon)."]}